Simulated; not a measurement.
{"formula": "Ta2VTe2Se4", "space_group": "P3m1", "property": "electric field gradients and quadrupole couplings", "method": {"name": "r²SCAN+rVV10", "program": "dft", "known_error": "In our tests on 74 crystals, none a known magnet or with a U, 83 quadrupole couplings lay typically 10% from the measured ones, but small ones can be far off, and in four salts with nearly degenerate d orbitals Fe's Mössbauer splittings were mostly 1.6 to 3 times too large."}, "notes": ["The gradients are for atoms at rest. Vzz is the tensor's principal value of largest size. A coupling is the size of eQVzz/h, for the isotope's tabulated quadrupole moment Q (Stone, IAEA, INDC(NDS)-0833, 2021). A site's number counts its element's sites in the structure's order.", "Spin–orbit coupling is left out, which can move the gradients at and beside Ta and Te. In our tests it moved some heavy elements' by next to nothing, and Bi's in Bi₂Se₃ by over half.", "The gradients are those of the magnetic state, whose order, uneven filling of the orbitals or slight distortion can give a site a gradient or an asymmetry that the structure's symmetry forbids. Where it makes a site's atoms differ, the largest is given. An NQR line leaves out the hyperfine field of that order, which would split it.", "The remaining notes are on the crystal's structure and ground state.", "Without a U, r²SCAN+rVV10 can turn an insulating sulfide or selenide with moments into a metal, as r²SCAN did GaV₄S₈ in our tests, though most such metals had no gap in HSE06 either.", "r²SCAN+rVV10 can give a metal moments that are too large, or that the real one lacks, and can choose the wrong order."], "caution": "The crystal's structure or ground state is in some doubt; see the notes after the results.", "structure": {"cell": {"a": 3.493, "c": 20.625}, "sites": [["Ta", "1a", 0, 0, 0], ["Ta", "1b", "1/3", "2/3", 0.3143], ["V", "1a", 0, 0, 0.6427], ["Te", "1b", "1/3", "2/3", 0.557], ["Te", "1b", "1/3", "2/3", 0.7285], ["Se", "1a", 0, 0, 0.2342], ["Se", "1a", 0, 0, 0.3945], ["Se", "1b", "1/3", "2/3", 0.0801], ["Se", "1b", "1/3", "2/3", 0.9197]], "relaxed_in": "r²SCAN+rVV10", "starting_structure": "a calculated one from the Alexandria database"}, "values": {"sites": {"Ta1": {"Vzz_1e21_V_per_m2": -17.4, "asymmetry": 0.0, "isotope": "181Ta", "quadrupole_coupling_size_MHz": 1332, "highest_NQR_line_MHz": 285}, "Ta2": {"Vzz_1e21_V_per_m2": -17.2, "asymmetry": 0.0, "isotope": "181Ta", "quadrupole_coupling_size_MHz": 1319, "highest_NQR_line_MHz": 283}, "V": {"Vzz_1e21_V_per_m2": -4.12, "asymmetry": 0.0, "Vzz_axis": "along c", "isotope": "51V", "quadrupole_coupling_size_MHz": 5.19, "highest_NQR_line_MHz": 1.11}, "Te1": {"Vzz_1e21_V_per_m2": -18.5, "asymmetry": 0.0}, "Te2": {"Vzz_1e21_V_per_m2": -18.9, "asymmetry": 0.0}, "Se1": {"Vzz_1e21_V_per_m2": -6.65, "asymmetry": 0.0}, "Se2": {"Vzz_1e21_V_per_m2": -6.15, "asymmetry": 0.0}, "Se3": {"Vzz_1e21_V_per_m2": -6.61, "asymmetry": 0.0}, "Se4": {"Vzz_1e21_V_per_m2": -6.95, "asymmetry": 0.0}}}, "ground_state": {"method": "r²SCAN+rVV10", "program": "dft", "energy_above_hull_meV_per_atom": 73, "magnetic_order": "ferromagnetic", "kind_of_order_is_decided_in_this_method": false}, "notes_on_the_results": {"notes": ["By Löwdin's projections, V's d orbitals hold 3.97 electrons, and dxy + dx²−y² − (dxz + dyz)/2 − dz² is −0.08, with z along the axis of Vzz. These counts move charge from anions to cations, so they compare only between sites with like neighbours, and to about 0.03 electron. A positive imbalance makes Vzz more positive, but uneven p orbitals, which aren't counted, often outweigh it.", "At Ta1, Ta2, Te1, Te2, Se1, Se2, Se3 and Se4, a coarser mesh of k-points may change the gradient by up to a quarter, or by 0.04 × 10²¹ V/m² where it is small.", "The remaining notes are on the crystal's structure and ground state.", "The magnetic order is undecided, since the lowest states are too close to rank with confidence."]}, "run_times": {"this_property": ["r²SCAN+rVV10 single point with electric field gradients, 2 runs (9 atoms, spin-polarised): 89 s (972 k-points) and 2.5 min (2,116 k-points) on 16 vCPUs (AMD EPYC).", "r²SCAN+rVV10 single point (9 atoms, 450 k-points, spin-polarised): 80 s on 16 vCPUs (AMD EPYC).", "Together these used 85 vCPU-minutes."]}}